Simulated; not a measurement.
{"formula": "SnO", "space_group": "P4/nmm", "property": "a dopant's or impurity's charge states, levels and formation energy", "of": {"defect": "interstitial Cu"}, "series": ["Guests between the atoms in SnO (P4/nmm)", "Cu between the atoms in different crystals"], "results": {"r²SCAN+rVV10": {"method": {"name": "r²SCAN+rVV10 supercell at one k-point, searched from several starting structures in PBEsol, corrected for its size, and set against HSE06's band edges, with the energies of the states that are stable or nearly so from a larger supercell of 100 atoms at four k-points", "program": "VASP 6.6.1 for the supercells and the alignment of the band edges, and our DFT code for the host's permittivities, gap in HSE06 and competing phases, with our own scripts for the search, the relaxations and the size correction", "known_error": "As it's run here, against 10 measured levels of interstitials (all in Si or Ge), this method was 0.08 eV off on average, or 7% of the gap (18% at worst), where guessing mid-gap is 27% off. Any that it didn't find in the gap (2) count as at its edge. That passed our mark. For impurities of all sorts it missed our pass mark in Ge, since it lacked over a fifth of the levels and it often mistook the change from one guest to another: 29 levels were 24% of the gap off on average, and mostly too high. The tests of the method as it's run here weren't blind: the calculation, and our rules for which values count, were refined after results on those cases had been seen, though nothing was fitted to them. Formation energies were checked only for 8 interstitial 3d metals in Si, and were 0.43 eV (16%) from measured ones on average, and mostly too low.", "formation_energies": "They are VASP's, all lowered by 0.06 eV, which is our DFT code's difference from it on single points at a charge of +1, each with its own elements. That is because VASP's PAW files here are lighter."}, "values": {"host_band_gap_in_HSE06_eV": 0.27, "stable_charges": [1, 0], "transition_levels": [{"charges": "+1/0", "rests_on": "a hydrogen-like model with r²SCAN's band mass", "above_valence_band_eV": 0.26, "below_conduction_band_eV": 0.01, "kind": "shallow donor"}], "formation_energy_with_fermi_level_at_valence_band_top_eV": {"+1": 1.63, "0": 1.89}, "formation_energy_with_fermi_level_in_mid_gap_eV": 1.77, "growth_for_these_energies": {"favours_the_defect": "most", "chemical_potentials_from_elements_at_0_K_eV": {"Cu": -0.03}, "in_equilibrium_with": ["the phases into which the crystal would decompose, in its place", "elemental Sn", "solid CuSn from the Materials Project"]}}, "bader_charges": {"method": "Bader's partition of r²SCAN+rVV10's density in our DFT code, on VASP's structures and spins, in units of e. They are usually much smaller than formal charges.", "by_the_cell's_charge": {"+1": {"guest": -0.11, "nearest_neighbours": [{"element": "Sn", "count": 4, "mean_charge": 1.51, "in_the_perfect_crystal": 1.33}, {"element": "O", "count": 2, "mean_charge": -1.33, "in_the_perfect_crystal": -1.33}]}}}, "second_code": {"method": "Our DFT code repeated the stable states in r²SCAN+rVV10 as single points on VASP's structures and spins, with its own PAW files and its own energies of the elements. It then searched each for a lower electronic state, with the spin free and the atoms held. The structures, the band edges, any change in a larger supercell and any hydrogen-like estimate are taken from the first calculation, so those aren't checked.", "formation_energy_from_the_elements_in_mid_gap": {"VASP_eV": 1.8, "dft_eV": 1.74, "difference_as_percent": -3.5}, "search_by_charge": {"+1": "It found no state more than 0.05 eV lower."}}}, "HSE06": {"method": {"name": "HSE06 supercell at one k-point, with the atoms relaxed from where r²SCAN+rVV10 left them after a search in PBEsol, and corrected for its size, with r²SCAN+rVV10's changes of energy in a larger supercell of 100 atoms at four k-points", "program": "Our DFT code, after the semilocal runs in VASP 6.6.1, with our own scripts for the search, the relaxations and the size correction", "known_error": "As it's run here, against 9 measured levels of interstitials (all in Si or Ge), this method was 0.13 eV off on average, or 12% of the gap (28% at worst), where guessing mid-gap is 26% off. Any that it didn't find in the gap (2) count as at its edge. That missed our pass mark, since it lacked over a fifth of the levels. It gave no value for 1 more. For impurities of all sorts it missed our pass mark in Ge, since it lacked over a fifth of the levels and it often mistook the change from one guest to another: 30 levels were 24% of the gap off on average, and mostly too high. The tests of the method as it's run here weren't blind: the calculation, and our rules for which values count, were refined after results on those cases had been seen, though nothing was fitted to them."}, "values": {"host_band_gap_eV": 0.33, "stable_charges": [1, 0], "transition_levels": [{"charges": "+1/0", "rests_on": "a hydrogen-like model with r²SCAN's band mass", "above_valence_band_eV": 0.32, "below_conduction_band_eV": 0.01, "kind": "shallow donor"}]}}, "DD-RSH-CAM": {"method": {"name": "DD-RSH-CAM supercell at one k-point, with the atoms relaxed from where r²SCAN+rVV10 left them after a search in PBEsol, and corrected for its size, with r²SCAN+rVV10's changes of energy in a larger supercell of 100 atoms at four k-points", "program": "Our DFT code, after the semilocal runs in VASP 6.6.1, with our own scripts for the search, the relaxations and the size correction", "known_error": "As it's run here, against 9 measured levels of interstitials (all in Si or Ge), this method was 0.23 eV off on average, or 20% of the gap (54% at worst), and mostly too high, where guessing mid-gap is 26% off. Any that it didn't find in the gap (2) count as at its edge. That missed our pass mark, since it lacked over a fifth of the levels. It gave no value for 1 more. For impurities of all sorts it missed our pass mark in Ge, since it lacked over a fifth of the levels and it often mistook the change from one guest to another: 30 levels were 23% of the gap off on average, and mostly too high. The tests of the method as it's run here weren't blind: the calculation, and our rules for which values count, were refined after results on those cases had been seen, though nothing was fitted to them."}, "values": {"host_band_gap_eV": 0.56, "stable_charges": [1, 0], "transition_levels": [{"charges": "+1/0", "rests_on": "a hydrogen-like model with r²SCAN's band mass", "above_valence_band_eV": 0.55, "below_conduction_band_eV": 0.01, "kind": "shallow donor"}]}}}, "agreement": "The functionals r²SCAN+rVV10, HSE06 and DD-RSH-CAM agree that this defect can turn positive (a donor level), and that it is stable at a charge of +1 and 0. A level counts here however deep it is, and needn't dope the crystal. The one level that can be compared is (+1/0): r²SCAN+rVV10, HSE06 and DD-RSH-CAM make it shallow by the same hydrogen-like model, and differ by 2% of the gap. These results aren't independent: the hybrids start from r²SCAN+rVV10's structures and spins, or from each other's, and try no other charge, and r²SCAN+rVV10 takes HSE06's band edges.", "formation_energy_from_the_elements_in_mid_gap": {"about": "The guest comes from its element at 0 K, and any atom that it replaces returns to its own, so no compound limits their chemical potentials. The Fermi level is in the middle of HSE06's gap, and each method has its own lowest charge there. The elements have r²SCAN's structures and magnetic orders in each method, but for weak moments and moves worth under 0.05 eV, and any change that r²SCAN found in a larger supercell is added in each. Unless it's noted otherwise, the r²SCAN and rev-vdW-DF2 values are VASP's, shifted by our DFT code's difference from it on single points in r²SCAN. The HSE06 value comes from the same code and supercells as its levels, with no dispersion forces. The rev-vdW-DF2 value comes from single points in VASP on r²SCAN's structures and spins, at each charge within 0.5 eV of the lowest in r²SCAN. HSE06's and rev-vdW-DF2's formation energies haven't been checked against measurements.", "r²SCAN+rVV10": {"program": "VASP, shifted towards our DFT code", "charge": 1, "energy_eV": 1.74}, "HSE06": {"program": "our DFT code", "charge": 1, "energy_eV": 1.68, "by_charge_with_fermi_level_at_valence_band_top_eV": {"+1": 1.51}}, "rev-vdW-DF2": {"program": "VASP, shifted towards our DFT code", "charge": 1, "energy_eV": 2.05}, "agreement": {"on_the_sign": "they agree", "spread_eV": 0.37, "spread_as_percent_of_the_mean_size": 20}}, "explaining_quantities": {"about": "These are for the first supercell, and the charges that came out stable, except those whose energy is only an estimate. Each functional relaxes from the last one's structure, and stops once it's predicted to gain under 8 meV more (16 in r²SCAN, after its first step), so distances may be a few hundredths of an Å off its own minimum, or still the last one's. One k-point can split bonds that should be equal, by as much as 6% for a soft centre in a narrow gap, and so a splitting of that size doesn't show a real distortion. A guest's move off its site may be false too. Orbitals are Kohn–Sham ones at the supercell's one k-point, which misses the band edges, and count from that functional's own valence-band top with no correction for the cell's charge, so they aren't transition levels. The nearest atoms needn't all be bonded.", "host_band_edges_on_r²SCAN+rVV10's_structure_with_the_mean_potentials_aligned": {"r²SCAN+rVV10": {"valence_band_top_eV": 0.0, "conduction_band_bottom_eV": 0.03}, "HSE06": {"valence_band_top_eV": -0.16, "conduction_band_bottom_eV": 0.11}}, "host_static_permittivity_in_r²SCAN_principal_values": [12.6, 22.2, 22.2], "r²SCAN+rVV10": {"moments_and_shares": "within VASP's atomic spheres", "by_charge": {"+1": {"no_atom_moved_in_this_functional": true, "nearest_atoms_Å": {"Sn": [2.44, 2.44, 2.44, 2.45], "O": [2.84, 2.86]}, "largest_move_of_a_host_atom_Å": 0.47, "the_cell's_moment_μB": 0, "highest_filled_orbital": {"eV": -0.32, "percent_on_the_guest": 3}, "lowest_empty_orbital": {"eV": 1.05, "percent_on_the_guest": 6}}}}, "HSE06": {"moments_and_shares": "Hirshfeld's and Voronoi's, in our DFT code", "by_charge": {"+1": {"nearest_atoms_Å": {"Sn": [2.46, 2.46, 2.47, 2.47], "O": [2.84, 2.85]}, "largest_move_of_a_host_atom_Å": 0.47, "the_cell's_moment_μB": 0, "highest_filled_orbital": {"eV": -0.37, "percent_on_the_guest": 3}, "lowest_empty_orbital": {"eV": 1.48, "percent_on_the_guest": 4}}}}, "DD-RSH-CAM": {"moments_and_shares": "Hirshfeld's and Voronoi's, in our DFT code", "by_charge": {"+1": {"nearest_atoms_Å": {"Sn": [2.47, 2.47, 2.48, 2.49], "O": [2.76, 2.77]}, "largest_move_of_a_host_atom_Å": 0.39, "the_cell's_moment_μB": 0, "highest_filled_orbital": {"eV": -0.34, "percent_on_the_guest": 2}, "lowest_empty_orbital": {"eV": 1.7, "percent_on_the_guest": 4}}}}}, "structure": {"host": {"relaxed_in": "r²SCAN+rVV10", "relaxed_by": "our DFT code", "origin_choice": 2, "cell": {"a": 3.795, "c": 4.767}, "sites": [["Sn", "2c", 0.25, 0.25, 0.2403], ["O", "2a", 0.75, 0.25, 0]], "starting_structure": "a measured one from the Crystallography Open Database"}, "defect_in_r²SCAN+rVV10": {"supercell_vectors_Å": [[7.589, -3.795, 4.767], [3.795, 7.589, -4.767], [-3.795, 7.589, 4.767]], "the_16_nearest_atoms_from_the_guest_by_charge_Å": {"+1": [["Sn", -1.84, 0.02, -1.6], ["Sn", -0.01, 1.85, 1.6], ["Sn", -0.03, -1.87, 1.58], ["Sn", 1.89, 0.01, -1.56], ["O", 0.03, 0.02, -2.84], ["O", -0.01, -0.01, 2.86], ["O", 1.91, -1.92, -2.53], ["O", 1.91, -1.9, 2.54], ["O", -1.88, -1.9, -2.59], ["O", 1.92, 1.89, 2.58], ["O", 1.92, 1.93, -2.55], ["O", -1.93, 1.9, 2.59], ["O", -1.93, -1.92, 2.59], ["O", -1.9, 1.92, -2.61], ["Sn", 0.05, -1.98, -3.75], ["Sn", 2.0, -0.03, 3.75]]}}}, "notes": {"on all the methods": ["Charges from +3 to −1 were calculated, in a supercell of 48 atoms whose images lie 9.7 Å apart. There, at one mean-value k-point, away from Γ, VASP relaxed 21 defect structures with PBEsol, and then, with r²SCAN+rVV10, the best at each charge that the defect held. A relaxation stops, often at its first step in the second functional, once it is predicted to gain under 4 meV more in the first or 8 meV in the second (16 after its first step), and that gain is counted. One that runs out of steps may have up to 50 meV left. The size correction (after Kumagai and Oba) uses a static permittivity of 13 to 22 by axis. That permittivity may not be converged. Of the structures in PBEsol, 12 began from random places, at a charge of +1. Where PBEsol left other forms near the best there, the lowest few were relaxed in r²SCAN+rVV10 too. That stage found no clearly lower state that is counted.", "Only its likeliest places and some random ones were calculated, so a lower one may have been missed.", "A guest that takes a host atom's site, and leaves that atom between the others, can count as this defect too, but the search often misses such forms. The values aren't compared with those of the two as separate defects, which may cost less.", "With so narrow a gap in r²SCAN the bands are far from parabolic, so the band mass is rough, and so is a shallow level's depth.", "Only the nearest neighbours are listed, so longer bonds may be left out.", "Every value leaves out spin–orbit coupling.", "The host was relaxed with its symmetry kept. On a coarser k-mesh that both codes took, VASP's gap with the supercell's PAW files differs from our DFT code's in HSE06 by +0.017 eV (+6.2%), and in DD-RSH-CAM by +0.030 eV (+8.4%).", "DD-RSH-CAM's share of exact exchange comes from the electronic permittivity in r²SCAN, and wasn't made self-consistent. Fitted to the screening in the random-phase approximation on r²SCAN's bands, its inverse range is 1.30 Å⁻¹.", "The search can still miss a lower structure. In 91 settled defects of a random sample, twelve further random starting structures at each charge that they held lowered the least energy at some Fermi level by over 0.1 eV in 11, in r²SCAN's first supercell. The median of those falls was 0.4 eV (17% of the gap), and the largest 1.9 eV. Counting unstable charges too, 27 of 424 states fell by over 0.1 eV. This record's values include no such further random structures.", "To scale any error here, 0.1 eV is 37% of this crystal's gap in HSE06. The tests and other runs of ours that the methods' notes cite mostly used earlier builds of the programs."], "on r²SCAN+rVV10": ["Aligned by the mean electrostatic potential, HSE06's valence-band top lies 0.16 eV below r²SCAN+rVV10's, and its conduction-band bottom 0.08 eV above r²SCAN+rVV10's, whose gap is 0.03 eV with the supercell's settings. Since its bands meet or nearly do, r²SCAN+rVV10's edges needn't be the same states as HSE06's, so whatever rests on them is rough. Unless it is said below, a deep level stays put while those edges move, so its depth changes by that edge's shift.", "With r²SCAN+rVV10, VASP also relaxed the states that are stable or nearly so in a larger supercell, of 100 atoms whose images lie 12.3 Å apart, and corrected them likewise. That changed their energies by +0.03 eV at +1. In that cell they and the perfect crystal were last relaxed with four k-points in place of one, which by itself changed their energies by up to 0.01 eV. The results include those changes, while the structures are the first cell's. Any other charge takes the change of the nearest one that was repeated. Counting from the valence-band top, the first cell alone gave (+1/0) shallow, about 0.011 eV from the conduction-band bottom by a hydrogen-like model.", "The level (+1/0) is shallow: no deeper state of its electron was found by a search that began in PBEsol, and a hydrogen-like model with a calculated band mass of 0.28 free-electron masses binds it by roughly 0.011 eV.", "At a charge of +1, it has 4 Sn at 2.44 Å and 2 O at 2.85 Å.", "These energies put the crystal 40 meV per atom above its competing phases of other formulas, so it is taken as level with them, which narrows the chemical potentials' range or fixes them. From its element at 0 K, whatever else that would form, it costs 0.03 eV less.", "Where Cu has a partly filled d or f shell, its levels are less sure, since r²SCAN misplaces such a shell.", "O₂ is taken as no richer than at 1000 K and 1 bar, and all else is at 0 K.", "The chemical potentials rest on energies at 0 K in r²SCAN+rVV10, by our DFT code, of the elements, the host and any competing phases, each relaxed within its symmetry and searched for lower magnetic states in small cells. Those phases were picked from lists of known and predicted crystals by earlier calculations and learned potentials' estimates, so one may have been missed. Unmeasured cells that seem to be only the host with a little of the guest weren't counted."], "on HSE06": ["Our DFT code then relaxed the perfect cell and two of the defect's structures in HSE06, on the same lattice but without dispersion forces. The perfect cell's atoms moved by up to 0.02 Å, which gained 0.05 eV, and the defect's structures were given the same moves beforehand. The valence-band top and the gap of 0.33 eV are HSE06's by our DFT code for the crystal's own cell, whose atoms were relaxed likewise, but on a k-mesh and with its symmetry kept. That widened the gap by 0.06 eV.", "At each structure's end our DFT code searched for a lower electronic state, with the net spin free. The atoms were held in that search, so it can miss a state that is lower only once they have moved. For the states that count it found none more than 0.03 eV lower.", "With r²SCAN+rVV10, VASP also relaxed the states that are stable or nearly so in a larger supercell, of 100 atoms whose images lie 12.3 Å apart, and corrected them likewise. That changed their energies by +0.03 eV at +1. In that cell they and the perfect crystal were last relaxed with four k-points in place of one, which by itself changed their energies by up to 0.01 eV. HSE06 wasn't run in that cell, and its energies at those charges are given the same changes. Any other charge takes the change of the nearest one that was repeated.", "As the Fermi level rises through the gap, the defect's charge goes from +1 to 0. (+1/0) is shallow: no deeper state of its electron was found, and a hydrogen-like model with a calculated band mass of 0.28 free-electron masses binds it by roughly 0.011 eV. No negative state was found to be stable in the gap.", "Counting from the valence-band top, the study from r²SCAN+rVV10's energies, in HSE06's gap of 0.27 eV on r²SCAN's structure, has (+1/0) shallow, about 0.011 eV from the conduction-band bottom by a hydrogen-like model.", "At a charge of +1, it has 4 Sn at 2.46 Å and 2 O at 2.85 Å.", "In HSE06 some of the charge is in a band at a charge of 0, so that state is left out.", "The defect's own relaxation in HSE06 gained 0.01 eV at +1.", "Where Cu has a partly filled d or f shell, its levels are less sure, since its starting structures and spins come from semilocal functionals, and a hybrid too can misplace such a shell.", "These further numbers aren't settled. A state at a charge of 0 isn't counted, since some of the charge is in a band. If it is counted, then by HSE06's own states, at +1 and 0, (+1/0) lies 0.85 eV inside the conduction band. The energy of so spread an electron depends on the cell. At its one k-point, the perfect crystal's lowest empty level lies 1.14 eV above the conduction-band bottom, and the electron gains up to 0.16 eV by exchange with itself.", "A shallow level's depth isn't the hybrid's own, since the model takes the mass and permittivity that the study in r²SCAN used."], "on DD-RSH-CAM": ["Our DFT code then relaxed the perfect cell and two of the defect's structures in DD-RSH-CAM, on the same lattice but without dispersion forces. The perfect cell's atoms moved by up to 0.03 Å, which gained 0.26 eV, and the defect's structures were given the same moves beforehand. The valence-band top and the gap of 0.56 eV are DD-RSH-CAM's by our DFT code for the crystal's own cell, whose atoms were relaxed likewise, but on a k-mesh and with its symmetry kept. That widened the gap by 0.20 eV. DD-RSH-CAM's share of exact exchange falls from 100% at short range to 13% at long range, which is the inverse of the crystal's electronic permittivity, and is half way between at 0.4 Å.", "At each structure's end our DFT code searched for a lower electronic state, with the net spin free. The atoms were held in that search, so it can miss a state that is lower only once they have moved. For the states that count it found none more than 0.03 eV lower.", "With r²SCAN+rVV10, VASP also relaxed the states that are stable or nearly so in a larger supercell, of 100 atoms whose images lie 12.3 Å apart, and corrected them likewise. That changed their energies by +0.03 eV at +1. In that cell they and the perfect crystal were last relaxed with four k-points in place of one, which by itself changed their energies by up to 0.01 eV. DD-RSH-CAM wasn't run in that cell, and its energies at those charges are given the same changes. Any other charge takes the change of the nearest one that was repeated.", "As the Fermi level rises through the gap, the defect's charge goes from +1 to 0. (+1/0) is shallow: no deeper state of its electron was found, and a hydrogen-like model with a calculated band mass of 0.28 free-electron masses binds it by roughly 0.011 eV. No negative state was found to be stable in the gap.", "Counting from the valence-band top, the study from r²SCAN+rVV10's energies, in HSE06's gap of 0.3 eV, has (+1/0) shallow, about 0.011 eV from the conduction-band bottom by a hydrogen-like model.", "At a charge of +1, it has 4 Sn at 2.48 Å and 2 O at 2.77 Å.", "In DD-RSH-CAM some of the charge is in a band at a charge of 0, so that state is left out.", "The defect's own relaxation in DD-RSH-CAM gained 0.04 eV at +1.", "Where Cu has a partly filled d or f shell, its levels are less sure, since its starting structures and spins come from semilocal functionals, and a hybrid too can misplace such a shell.", "These further numbers aren't settled. A state at a charge of 0 isn't counted, since some of the charge is in a band. If it is counted, then by DD-RSH-CAM's own states, at +1 and 0, (+1/0) lies 0.74 eV inside the conduction band. The energy of so spread an electron depends on the cell. At its one k-point, the perfect crystal's lowest empty level lies 1.17 eV above the conduction-band bottom, and the electron gains up to 0.26 eV by exchange with itself.", "A shallow level's depth isn't the hybrid's own, since the model takes the mass and permittivity that the study in r²SCAN used. In our tests on oxides of Zn, Cd or main-group metals, DD-RSH-CAM's gap was usually wider than the measured one, in nine of them by 0.7 eV on average. So this gap may be too wide, and levels may lie nearer one edge or both than is given."]}, "run_times": ["HSE06 single point, with a search for lower states, in our DFT code (48 atoms): 163 s on 8 vCPUs (AMD EPYC).", "HSE06 relaxation, with a search for lower states, in our DFT code, 3 runs (48 to 49 atoms): 127 to 316 s each on 8 vCPUs (AMD EPYC).", "HSE06 band edges of the host in our DFT code (4 atoms): 5 s on 16 vCPUs (AMD EPYC).", "HSE06 relaxation of the host's own cell in our DFT code (4 atoms): 30 s on 8 vCPUs (Intel Xeon).", "HSE06 band edges of the host in our DFT code (4 atoms): 15 s on 8 vCPUs (AMD EPYC).", "DD-RSH-CAM single point, with a search for lower states, in our DFT code (48 atoms): 249 s on 8 vCPUs (AMD EPYC).", "DD-RSH-CAM relaxation, with a search for lower states, in our DFT code, 3 runs (48 to 49 atoms): 233 to 648 s each on 8 vCPUs (AMD EPYC).", "DD-RSH-CAM band edges of the host in our DFT code (4 atoms): 12 s on 16 vCPUs (AMD EPYC).", "DD-RSH-CAM relaxation of the host's own cell in our DFT code (4 atoms): 20 s on 8 vCPUs (AMD EPYC).", "DD-RSH-CAM band edges of the host in our DFT code (4 atoms): 45 s on 8 vCPUs (Intel Xeon).", "HSE06 single point of a reference in our DFT code (1 atoms): 38 s on 8 vCPUs (AMD EPYC).", "r²SCAN+rVV10 single point, with a search for lower states, in our DFT code, 2 runs (48 to 49 atoms): 29 to 33 s each on 8 vCPUs (AMD EPYC).", "r²SCAN+rVV10 single point of a reference in our DFT code (1 atoms): 4 s on 8 vCPUs (AMD EPYC)."]}